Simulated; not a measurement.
{"formula": "NiAlW2O8", "space_group": "P1", "property": "band gap and magnetic moments under pressure", "method": {"name": "r²SCAN+U (U = 2.4 eV on Ni and 3 eV on W), from cells of slightly less and more volume with the shape and atoms relaxed, at 0 K", "program": "dft", "known_error": "In our tests of r²SCAN on nine mostly stiff crystals without moments, the gap's dE/d ln V was on average 1.0 eV from the measured one and its dE/dP 7 meV per GPa, though a soft crystal's error per GPa can be many times that, and those tests say nothing of a magnet's slopes."}, "notes": ["The slopes leave out spin–orbit coupling, which can change them.", "The remaining notes are on the crystal's structure and ground state.", "The gap in r²SCAN+U may be too narrow, but a U on Mo or W can also open a gap in a crystal that is really a metal.", "The magnetic orders were compared without spin–orbit coupling, which is strong on W, and can change which is lowest.", "r²SCAN+U can choose the wrong magnetic order, or give one to a crystal that really has none."], "caution": "Some of these results are doubtful; see the notes after them.", "values": {"gap_slope_with_pressure_meV_per_GPa": null, "gap_slope_with_log_volume_eV": null, "least_direct_gap_slope_with_log_volume_eV": 1.94, "log_moment_slope_with_log_volume": 0.18, "hydrostatic_bulk_modulus_GPa": 203}, "structure": {"cell": {"a": 4.973, "b": 5.528, "c": 9.017, "alpha": 90.27, "beta": 90.61, "gamma": 90.8}, "sites": [["Ni", "1a", 0, 0, 0], ["Ni", "1a", 0.4987, 0.2886, 0.5006], ["Al", "1a", 0.001, 0.9857, 0.5008], ["Al", "1a", 0.4979, 0.3006, 0.0016], ["W", "1a", 0.0055, 0.4792, 0.7511], ["W", "1a", 0.5061, 0.8215, 0.7479], ["W", "1a", 0.5122, 0.8234, 0.2457], ["W", "1a", 0.9971, 0.4794, 0.2527], ["O", "1a", 0.14, 0.2571, 0.3775], ["O", "1a", 0.1542, 0.7675, 0.3598], ["O", "1a", 0.1593, 0.7628, 0.8564], ["O", "1a", 0.1753, 0.2831, 0.8839], ["O", "1a", 0.3181, 0.0172, 0.6082], ["O", "1a", 0.319, 0.5319, 0.6371], ["O", "1a", 0.3287, 0.5303, 0.1355], ["O", "1a", 0.3502, 0.0456, 0.1134], ["O", "1a", 0.6383, 0.0402, 0.881], ["O", "1a", 0.6739, 0.5231, 0.8617], ["O", "1a", 0.6765, 0.0114, 0.3879], ["O", "1a", 0.6838, 0.5276, 0.3601], ["O", "1a", 0.824, 0.2871, 0.1126], ["O", "1a", 0.8262, 0.7621, 0.1309], ["O", "1a", 0.8306, 0.7609, 0.6277], ["O", "1a", 0.8577, 0.258, 0.6189]], "relaxed_in": "r²SCAN+U (U = 2.4 eV on Ni and 3 eV on W)", "starting_structure": "a calculated one from the Materials Project"}, "ground_state": {"method": "r²SCAN+U", "program": "dft", "energy_above_hull_meV_per_atom": 48, "band_gap_eV": 1.41, "band_gap_with_spin_orbit_eV": 1.3, "magnetic_order": "antiferromagnetic"}, "notes_on_the_results": {"notes": ["With 2% less and more volume (steps of 0.02 in ln V), and the shape and atoms relaxed, in the same magnetic order, the pressure changes by +4.26 and −3.87 GPa, which is a bulk modulus of 203 GPa. Each 1% of volume changes a by 0.29%, b by 0.31% and c by 0.40%, and the angles too.", "The r²SCAN+U gap changes by −39 meV when squeezed and by +30 meV when stretched. Those make no single slope, as the bottom of the conduction bands moves to another k-point when squeezed. The squeezed side alone gives a dE/d ln V of 1.94 eV and the stretched side 1.50, and neither counts as a result.", "The least direct gap changes by −38 meV when squeezed and by +39 meV when stretched, so its dE/d ln V is 1.94 eV and its dE/dP is −9.5 meV per GPa.", "The integral of the spin density's size, which is 0.25 μB per atom, changes by −0.37% when squeezed and by +0.35% when stretched, so d ln m/d ln V is 0.18.", "The remaining notes are on the crystal's structure and ground state.", "The ground state's band edges weren't searched for again with spin–orbit coupling, so its gap with that may be too wide."]}, "run_times": {"this_property": ["r²SCAN+U relaxation in a fixed cell, 9 runs (48 atoms, 96 k-points, spin-polarised): from 7.2 min (4 steps) to 15 min (11 steps) on 16 vCPUs (AMD EPYC), summing to 1.9 h.", "r²SCAN+U single point with band energies, 3 runs (48 atoms, 96 k-points, bands at 51 k-points, spin-polarised): 2.2 to 3.5 min each on 16 vCPUs (AMD EPYC), summing to 9.0 min.", "Together these used 33 vCPU-hours."]}}